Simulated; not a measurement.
{"formula": "K6BaI8", "space_group": "Fm-3m", "property": "band gap", "method": {"name": "HSE06, without phonons or spin–orbit coupling, but for the values that name the coupling", "program": "dft"}, "notes": ["The change that spin–orbit coupling makes to the gap is from HSE06 made self-consistent with it."], "structure": {"cell": {"a": 14.025}, "sites": [["K", "24d", 0, 0.25, 0.25], ["Ba", "4a", 0, 0, 0], ["I", "8c", 0.25, 0.25, 0.25], ["I", "24e", 0.2449, 0, 0]], "relaxed_in": "r²SCAN+rVV10", "starting_structure": "a calculated one from the Alexandria database"}, "values": {"band_gap_eV": 5.11, "gap_type": "direct", "valence_top_at": "Γ", "conduction_bottom_at": "Γ", "least_direct_gap_eV": 5.11, "band_gap_with_spin_orbit_eV": 4.76, "least_direct_gap_with_spin_orbit_eV": 4.76}, "ground_state": {"method": "r²SCAN+rVV10", "program": "dft", "energy_above_hull_meV_per_atom": 25, "band_gap_eV": 4.66, "band_gap_with_spin_orbit_eV": 4.34, "magnetic_order": "none"}, "notes_on_the_results": {"on_the_method": {"known_error": "In our tests on ten ionic halides to which it gave 4 to 6 eV, HSE06 was 1.1 to 2.6 eV narrower than the measured band gap."}}, "run_times": {"this_property": ["HSE06 single point with band energies (15 atoms, 2×2×2 k-mesh, bands at 1 k-point): 22 s on 16 vCPUs (Intel Xeon).", "HSE06 single point (15 atoms, 2×2×2 k-mesh): 20 s on 16 vCPUs (Intel Xeon).", "HSE06+SOC single point (15 atoms, 2×2×2 k-mesh): 61 s on 32 vCPUs (Intel Xeon).", "Together these used 44 vCPU-minutes."]}}